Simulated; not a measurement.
{"formula": "Ca2TmPaO6", "space_group": "R3", "property": "effective masses", "method": {"name": "r²SCAN without spin–orbit coupling or phonons, as the bare bands' conductivity masses, averaged over each edge's carriers at 300 K", "program": "Our DFT code and BoltzTraP2 26.3.1"}, "notes": ["A carrier's mass is the harmonic mean over directions.", "The distance to the next band is the least at one k-point, among the states within 0.1 eV of the edge.", "A density-of-states mass gives the effective density of states at 300 K, and can lie under the conductivity mass where a band isn't parabolic.", "Real 4f levels, which are left out, can lie within the gap, and then take the place of a band edge.", "Values are capped at 50 mₑ. A heavier mass is only rough, and the interpolation's noise can make it far too light.", "In reality an actinide's 5f bands are much changed by spin–orbit coupling and by correlation, which are left out, so the figures for any edge that is made of them are only a rough guide.", "Coordinates of k are in the reciprocal axes of the conventional cell.", "The remaining notes are on the crystal's structure and ground state.", "Few compounds of Pa have been made, so a missing competing phase is likelier than usual.", "Tm is calculated as trivalent, with its 4f electrons held in the core, so their moment and levels are left out. Its PAW file is pslibrary's, regenerated with an added f projector that was set by agreement with VASP.", "Tm's empty 4f level may really lie below the conduction band, and narrow the gap.", "Where empty 5f levels set the gap, that in r²SCAN can be far narrower than a hybrid functional's, and we haven't tested it against measurement.", "With spin–orbit coupling a gap in r²SCAN is usually too narrow, so it needn't be nearer the real one than the gap without.", "The ground state's values with spin–orbit coupling are our DFT code's without it, plus the changes that VASP finds in r²SCAN, since our DFT code can't add it with our PAW files that hold 4f electrons in the core."], "caution": "Some of these results are doubtful; see the notes after them.", "structure": {"cell": {"a": 5.818, "c": 14.928}, "sites": [["Ca", "3a", 0, 0, 0], ["Ca", "3a", 0, 0, 0.4979], ["Tm", "3a", 0, 0, 0.2187], ["Pa", "3a", 0, 0, 0.7165], ["O", "9b", 0.0594, 0.3544, 0.7856], ["O", "9b", 0.0624, 0.7007, 0.2878]], "relaxed_in": "r²SCAN", "starting_structure": "a calculated one from the Alexandria database"}, "values": {"electron_mass_mₑ": "over 50", "electron_masses_by_direction_mₑ": {"in the ab plane": "over 50", "along c": "over 50"}, "electron_density_of_states_mass_mₑ": 36, "effective_density_of_conduction_states_at_300_K_per_cm3": 5.3e+21, "conduction_bottom_at": "zone-boundary point k = (0.5, 0, 0.5)", "distance_to_the_next_conduction_band_eV": 0.54, "hole_mass_mₑ": 2.1, "hole_masses_by_direction_mₑ": {"in the ab plane": 2.0, "along c": 2.2}, "hole_density_of_states_mass_mₑ": 4.9, "effective_density_of_valence_states_at_300_K_per_cm3": 2.8e+20, "valence_top_at": "zone-boundary point k = (0, 0.5, 1)", "distance_to_the_next_valence_band_eV": 0.05}, "ground_state": {"method": "r²SCAN", "program": "our DFT code", "energy_above_hull_meV_per_atom": 40, "magnetic_order_without_4f_moments": "none"}, "notes_on_the_results": {"notes": ["Electrons, whose edge lies at the zone-boundary point k = (0.5, 0, 0.5): 76 mₑ in the ab plane and 89 along c, with a harmonic mean of 80. Their density-of-states mass, with all bands and valleys, is 35.6 mₑ. At the edge's own wavevector, the next band lies 0.60 eV higher. Among the states within 0.1 eV of the edge, that vertical distance falls to about 0.54 eV.", "The remaining notes are on the crystal's structure and ground state.", "The ground state's band edges weren't searched for again with spin–orbit coupling, so its gap with that may be too wide."], "on_the_method": {"known_error": "We have no test on bands as narrow as its electrons', whose masses depend strongly on the functional, and whose real carriers often hop as small polarons."}}, "run_times": {"this_property": ["Our DFT code, r²SCAN single point with band energies (10 atoms, 4×4×4 k-mesh, bands at 60 k-points): 18 s on 4 vCPUs (Intel Xeon).", "Our DFT code, r²SCAN single point with band energies, 4 runs (10 atoms, 4×4×4 k-mesh): from 9 s (bands at 293 k-points) to 26 s (bands at 320 k-points) on 16 vCPUs (Intel Xeon), summing to 71 s.", "BoltzTraP2, band interpolation and Boltzmann transport (10 atoms, 4 bands, 579 irreducible k-points): 11 s on 4 vCPUs (AMD EPYC).", "Together these used 21 vCPU-minutes."]}}